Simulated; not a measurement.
{"formula": "CdFe2O4", "space_group": "Fd-3m", "property": "magnetic ordering temperature, exchange couplings and magnons", "method": {"name": "r²SCAN+U (U = 2.5 eV on Fe) fit to collinear orders' energies, with a classical Monte Carlo", "program": "The DFT code and UppASD 6.0.2", "known_error": "On oxides and fluorides with a U it was mostly too low, and came within a quarter of the measured ordering temperature for 7 of 9 in our first test but only 1 of 11 in a second, where it gave 0.1 to 2 times the measured one, and it was far too high for a ferromagnetic iodide."}, "notes": ["These values belong to the calculated collinear order, which may well not be the real one, and another order would have others.", "The couplings are from the energies of collinear orders, with the relaxed crystal held. 11 runs were made, in cells of up to 28 atoms. The k-meshes have 32 to 64 points. The order's distortion, which is averaged out of the structure, is left out of these runs too. It lowers the calculated order, so the model can understate that order's stability and its ordering temperature.", "The Curie–Weiss temperature is much rougher than an ordering temperature, and can have the wrong sign where couplings compete.", "A coupling's neighbours are the number of such pairs that an atom of its first site has, on average.", "With the same couplings, quantum spins S would have mean-field and Curie–Weiss temperatures (S + 1)/S times as large as these classical ones.", "With a U the couplings and magnons may still be too strong. Classical spins order too low, which can hide that in the temperature.", "The remaining notes are on the crystal's structure and ground state.", "In our tests on oxides, the gap in r²SCAN with a U missed measured ones by 0.5 eV on average, and was about as often too wide as too narrow.", "r²SCAN+U can choose the wrong magnetic order, or give one to a crystal that really has none."], "caution": "Some of these results are doubtful; see the notes after them.", "structure": {"origin_choice": 2, "cell": {"a": 8.733}, "sites": [["Cd", "8a", 0.125, 0.125, 0.125], ["Fe", "16d", 0.5, 0.5, 0.5], ["O", "32e", 0.2673, 0.2673, 0.2673]], "relaxed_in": "r²SCAN+U (U = 2.5 eV on Fe)", "starting_structure": "a calculated one from the Materials Project"}, "values": {"neel_temperature_K": 14, "mean_field_temperature_K": 36, "curie_weiss_temperature_K": -118, "model_keeps_the_order": null, "magnon_bandwidth_meV": null, "mean_spins_with_what_they_induce_μB": {"Fe": 5.0}, "chief_couplings": [{"pair": "Fe–Fe", "distance_Å": 3.09, "neighbours": 6, "spins": "67% opposed", "J_meV": -2.5}, {"pair": "Fe–Fe", "distance_Å": 5.35, "neighbours": 12, "spins": "33% opposed", "J_meV": -0.11}, {"pair": "Fe–Fe", "distance_Å": 6.18, "neighbours": 6, "spins": "67% opposed", "J_meV": -1.5}, {"pair": "Fe–Fe", "distance_Å": 6.18, "neighbours": 6, "spins": "67% opposed", "J_meV": -0.59}, {"pair": "Fe–Fe", "distance_Å": 6.9, "neighbours": 12, "spins": "67% opposed", "J_meV": -0.13}]}, "measured": ["Measured: Curie-Weiss temperature -53 K (spinel).", "Measured: Néel temperature 13 K (spinel)."], "ground_state": {"method": "r²SCAN+U", "program": "dft", "energy_above_hull_meV_per_atom": 15, "magnetic_order": "antiferromagnetic"}, "notes_on_the_results": {"notes": ["They are fitted to E = −Σ J e·e over pairs of unit vectors, so a positive J favours parallel spins. There are 5 couplings, out to 6.9 Å, which take in those of longer bonds. The fit misses the energies by 0.05 meV per spin, where those energies span 20 meV per spin.", "All of one atom's couplings add up to: Fe +9.26 meV. In such a sum each counts as positive where it favours this order. In the model, parallel spins lie 20 meV per spin above this order, with the structure held.", "Cooled in UppASD, the model ends in a spiral or canted state, 0.02 meV per spin below this order. That gain is 0.4% of the cooled state's energy. In that state the Fe–Fe pairs at 3.09 Å that are opposed in this order have a mean cosine of −0.47, and the Fe–Fe pairs at 3.09 Å that are parallel in this order have a mean cosine of −0.05. The gain is under twice what the fit misses its own energies by, so it doesn't show which state is really lower.", "In a classical Monte Carlo (UppASD) the cooled state orders at 14 K, against 36 K in mean field. That state isn't the collinear order that was calculated, but is nearly level with it and has no net moment either, so its temperatures are taken for the crystal's. Couplings that oppose this order cancel 53% of those that favour it. The Monte Carlo's figure is sensitive to errors in that share.", "The remaining notes are on the crystal's structure and ground state.", "In its magnetic order, a distortion strains the crystal by up to 0.5%, which is averaged out in the structure that is given."]}, "run_times": {"this_property": ["r²SCAN+U single point, 9 runs (spin-polarised): from 10 s (14 atoms, 4×4×4 k-mesh) to 33 s (28 atoms, 36 k-points) on 4 vCPUs (AMD EPYC), summing to 3.3 min.", "r²SCAN+U single point, 2 runs (28 atoms, 32 k-points, spin-polarised): 12 to 16 s each on 16 vCPUs (AMD EPYC).", "UppASD, classical Heisenberg Monte Carlo temperature scan with the model's ground state (8 spins and 168 couplings per cell, supercells of some thousands of spins): 48 s on 16 vCPUs (AMD EPYC).", "Together these used 33 vCPU-minutes."]}}